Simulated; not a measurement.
{"formula": "CaMgP2Se6", "space_group": "R3", "property": "relaxed structure and formation energy", "method": {"name": "r²SCAN+rVV10", "program": "dft", "known_error": "On layered crystals in our tests, it missed measured formation enthalpies by 0.08 eV per atom and volumes by 1.9% on average. Its competing phases and elements may have used any of our builds. Put on one zero, their energies agreed within 0.13 meV per atom in nine of ten, but about one magnetic run in fifty ended in another state."}, "notes": ["A learned potential took the relaxation's first steps, and DFT finished it. No distortion of lower symmetry was looked for, except any that an order of spins or orbitals brings, so the crystal may be unstable against one.", "The hull is built from a list of measured and predicted phases of these elements, in the same method. Most of those were relaxed by a learned potential and then loosely by DFT, which in a few left the potential's cell as it was.", "A label such as P1 counts that element's sites, in the structure's order.", "Our list of phases has no other structure of this formula, so none was compared.", "The gap in r²SCAN+rVV10 is typically 20 to 30% too narrow, by our tests."], "values": {"formation_energy_eV_per_atom": -0.868, "energy_above_hull_meV_per_atom": 28, "cohesive_energy_eV_per_atom": 3.6, "band_gap_eV": 2.48, "gap_is_direct": true, "least_direct_gap_eV": 2.48, "density_g_per_cm3": 3.92, "volume_Å3_per_atom": 25.41, "magnetic_order": "none", "dimensions_of_bonding": 2, "is_polar": true, "nearest_neighbours_Å": {"P–Se": 2.2, "Mg–Se": 2.74, "Ca–Se": 2.95}, "neighbours": {"Ca": "6 Se (3 at 2.95 and 3 at 2.96 Å) [CaSe₆ octahedron, angles 86 to 92°]", "Mg": "6 Se (3 at 2.74 and 3 at 2.76 Å) [MgSe₆ octahedron, angles 81 to 101°]", "P1": "3 Se at 2.20 Å and 1 P at 2.24 Å", "P2": "3 Se at 2.20 Å and 1 P at 2.24 Å", "Se1": "1 P at 2.20 Å, 1 Mg at 2.76 Å and 1 Ca at 2.95 Å", "Se2": "1 P at 2.20 Å, 1 Mg at 2.74 Å and 1 Ca at 2.96 Å"}, "shortest_distances_of_other_pairs_Å": {"Ca–Mg": 3.8}, "lowest_mixture_of_other_formulas": [{"formula": "Ca2P2Se6", "space_group": "P2_1/c", "share_of_atoms": 0.5, "formation_energy_eV_per_atom": -1.063, "structure_is_from": "the Materials Project"}, {"formula": "Mg2P2Se6", "space_group": "R-3", "share_of_atoms": 0.5, "formation_energy_eV_per_atom": -0.729, "structure_is_from": "the Materials Project"}], "energy_above_that_mixture_meV_per_atom": 28}, "structure": {"cell": {"a": 6.579, "c": 20.338}, "sites": [["Ca", "3a", 0, 0, 0], ["Mg", "3a", 0, 0, 0.3408], ["P", "3a", 0, 0, 0.615], ["P", "3a", 0, 0, 0.7251], ["Se", "9b", 0.0044, 0.6327, 0.9175], ["Se", "9b", 0.0228, 0.3397, 0.4236]], "relaxed_in": "r²SCAN+rVV10", "before_relaxation": {"source": "a calculated one from the Materials Project", "space_group": "R3", "cell": {"a": 6.638, "c": 21.725}, "sites": [["Ca", "3a", 0, 0, 0], ["Mg", "3a", 0, 0, 0.3367], ["P", "3a", 0, 0, 0.616], ["P", "3a", 0, 0, 0.7204], ["Se", "9b", 0.0032, 0.634, 0.9198], ["Se", "9b", 0.0272, 0.3355, 0.4173]]}}, "notes_on_the_results": {"notes": ["Through its 6 Se, Ca shares edges with 3 Mg, and corners with 6 P. Through its 6 Se, Mg shares edges with 3 Ca, and corners with 6 P. Through its 3 Se, each P shares corners with 3 Ca and 3 Mg.", "The strongest bonds, judged by their lengths, form layers, and the shortest contact between those is Se–Se at 3.86 Å.", "The formation energy is relative to fcc Ca, hcp Mg, black P (measured enthalpies usually start from red P or else from white P, which lies higher) and trigonal Se.", "No moments survive from a start with parallel spins.", "The band gap is direct, at a point near k = (0.67, −0.34, 0.38). Here k is in the reciprocal axes of the conventional cell."]}, "run_times": {"relaxation_and_ground_state": ["r²SCAN+rVV10 single point (10 atoms, 50 k-points, spin-polarised): 16 s on 4 vCPUs (AMD EPYC).", "r²SCAN+rVV10 relaxation, 2 runs (10 atoms): 11 s (196 k-points, 2 steps) and 16 s (50 k-points, 8 steps) on 16 vCPUs (AMD EPYC).", "r²SCAN+rVV10 single point with band energies, 3 runs (10 atoms, 50 k-points): from 17 s to 21 s (both of those: bands at 38 k-points) on 4 vCPUs (AMD EPYC), summing to 57 s.", "Together these used 12 vCPU-minutes."]}}